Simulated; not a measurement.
{"series": "OOH* → O2* + H*, on the clean faces of conductors", "what_changes": "the face", "about": "These values are gathered from the members' own records, and the series may have further members that aren't given here. A pair of members is compared in the methods that have both. The methods disagree on it if two put it in opposite orders, each by more than any stated margin, and it's otherwise too close to tell if one is within that margin. Signs are counted likewise. A percentage is null where the mean size is within the margin. Agreement between methods doesn't show that they're right.", "quantities": [{"quantity": "the reaction's energy, in eV", "methods_and_checks": ["Plane-wave PAW DFT. rev-vdW-DF2 made the structures and vibrations, from starts that learned potentials proposed, and r²SCAN+rVV10, optB88-vdW and RPBE are single points on those structures. optB88-vdW is close kin to rev-vdW-DF2, so their agreement shows little, and RPBE has no dispersion, so it binds large fragments too weakly. A star marks what is adsorbed. Each fragment is alone in its cell on a clean face, where a film that grows is crowded and rough. Energies are electronic, with no zero-point energy unless they say so. Against 9 binding energies of H, O and small molecules on Ru, Rh and Ir, derived from measurements, the mean absolute error was 0.33 eV (29% of the mean size) in rev-vdW-DF2, 0.49 (43%) in r²SCAN+rVV10, 0.33 (29%) in optB88-vdW and 0.29 (25%) in RPBE. In rev-vdW-DF2, all of them were too strong. RPBE's error is mostly that of NH₃ and two alkanes, which it binds too weakly or not at all. In rev-vdW-DF2, 7 differences between them of over 0.2 eV (0.61 on average) were 25% off, and 100% had the right sign. So rev-vdW-DF2 missed our pass mark (0.2 eV and 25%, with differences under 50% off and 85% right in sign). Trends between faces are barely tested. No measured case had a halogen, a precursor or a large ligand, or was on Mo or a compound."], "members": [{"member": "Cu(111)", "rev-vdW-DF2": 0.5, "r²SCAN+rVV10": 0.37, "optB88-vdW": 0.51, "RPBE": 0.58}, {"member": "Ir(111)", "rev-vdW-DF2": -0.48, "r²SCAN+rVV10": -0.55, "optB88-vdW": -0.44, "RPBE": -0.32}, {"member": "Pt(111)", "rev-vdW-DF2": -0.03, "r²SCAN+rVV10": -0.17, "optB88-vdW": 0.07, "RPBE": 0.16}, {"member": "Rh(111)", "rev-vdW-DF2": -0.44, "r²SCAN+rVV10": -0.6, "RPBE": -0.27}, {"member": "Ru(0001)", "rev-vdW-DF2": 0.61, "r²SCAN+rVV10": 0.59, "optB88-vdW": 0.67, "RPBE": 0.66}, {"member": "W(110)", "rev-vdW-DF2": 0.21, "r²SCAN+rVV10": 0.21, "optB88-vdW": 0.25, "RPBE": 0.15}]}, {"quantity": "the barrier, as the rise from the reactants to the highest of them, the top and the products, in eV", "methods_and_checks": ["Plane-wave PAW DFT. rev-vdW-DF2 made the structures and vibrations, from starts that learned potentials proposed, and r²SCAN+rVV10, optB88-vdW and RPBE are single points on those structures. optB88-vdW is close kin to rev-vdW-DF2, so their agreement shows little, and RPBE has no dispersion, so it binds large fragments too weakly. A star marks what is adsorbed. Each fragment is alone in its cell on a clean face, where a film that grows is crowded and rough. Energies are electronic, with no zero-point energy unless they say so. Against 15 barriers of small molecules on Ru, Rh, Ir and NiAl, derived from measurements (three are those of functionals that match molecular beams, one of them RPBE), the mean absolute error was 0.41 eV (46% of the mean size) in rev-vdW-DF2, 0.50 (55%) in r²SCAN+rVV10, 0.35 (39%) in optB88-vdW and 0.16 (18%) in RPBE. On average rev-vdW-DF2 put the 7 from the gas 0.56 eV (77%) too low, the 5 splittings on the surface 0.29 eV (31%) too low and the 3 recombinations 0.28 eV (22%) too high. In rev-vdW-DF2, 29 differences between them of over 0.2 eV (0.87 on average) were 58% off, and 86% had the right sign. So rev-vdW-DF2 missed our pass mark (0.2 eV and 25%, with differences under 50% off and 85% right in sign). RPBE met it. Trends between faces are barely tested. No measured case had a halogen, a precursor or a large ligand, or was on Mo or a silicide."]}]}